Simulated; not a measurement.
{"formula": "Ba4InSi", "space_group": "P-1", "property": "magnetic ground state among collinear orders", "method": {"name": "r²SCAN", "program": "dft", "known_error": "On metals with no moment on V to Ni or in an f shell in our tests, it told rightly whether a magnet has a net moment or is an antiferromagnet in 4 of 7, gave moments to 7 of 18 that have no magnetic order, and made weak magnets' moments several times too large. Its competing phases and elements may have used any of our builds. Put on one zero, their energies agreed within 0.13 meV per atom in nine of ten, but about one magnetic run in fifty ended in another state."}, "notes": ["The moments are spins alone, and a site's is that within a sphere whose radius is about 0.4 of its atom's shortest bond.", "The polarisation is averaged over about 0.1 eV."], "caution": "Some of these results are doubtful; see the notes after them.", "values": {"magnetic_order": "ferrimagnetic", "kind_of_order_is_decided_in_this_method": true, "net_moment_μB_per_formula_unit": 0.01, "magnetisation_T": 0.001, "site_moments_μB": {"In": -0.16}, "spin_polarisation_at_fermi_level_percent": 85}, "structure": {"cell": {"a": 6.939, "b": 8.805, "c": 9.714, "alpha": 113.29, "beta": 103, "gamma": 96.59}, "sites": [["Ba", "2i", 0.031, 0.2734, 0.463], ["Ba", "2i", 0.0991, 0.2154, 0.8505], ["Ba", "2i", 0.3917, 0.6113, 0.2606], ["Ba", "2i", 0.4327, 0.0836, 0.2103], ["In", "2i", 0.2025, 0.6451, 0.8712], ["Si", "2i", 0.3184, 0.9951, 0.4932]], "relaxed_in": "r²SCAN", "starting_structure": "a calculated one from the Alexandria database"}, "ground_state": {"method": "r²SCAN", "program": "dft", "energy_above_hull_meV_per_atom": 34}, "notes_on_the_results": {"notes": ["By their coarse meshes of k-points, the list's energies can be several meV off.", "The runs in the list of orders had another structure, spin state or filling of the orbitals than the ground state, so their energies don't measure the coupling of its spins.", "The crystal's relaxation began in space group C2/c with 12 atoms in the primitive cell, and didn't keep that symmetry.", "The sites' moments are largely cancelled by an opposed spin that is spread over the other atoms and between them. DFT often gives a metal weak moments that the real one lacks, so this one's may not be real.", "This is the lowest state found from 17 collinear starts. The list's distances and energies, per In, are from rougher runs with fewer k-points, on one structure from earlier in the search, far from the final one. With the two compared states relaxed and with the full k-points, the best other state whose large spins aren't parallel (spins opposed in all of the pairs at 5.51 Å and half at 6.27 Å) lies 10.3 meV per In higher.", "Parallel spins gain 186 meV per In by a distortion that changes the crystal's symmetry, to which an opposed order led, and the comparison allows for that.", "The spin of the negative moments has a gap of 0.13 eV, with the Fermi level within 0.05 eV of its lower edge."]}}